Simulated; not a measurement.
{"material": "amorphous Ga₀.₇Hf₀.₃O₁.₂N₀.₃ on GaN", "family": "amorphous insulators on GaN and silicon carbide", "design": {"channel": "GaN", "host": "Ga", "guest": "Hf", "share": 0.3, "nitrogen": 0.2}, "what": "one cell of amorphous Ga₀.₇Hf₀.₃O₁.₂N₀.₃", "formula": "Ga32Hf14N14O55", "method": "Quenched from the melt with the learned potential PET-MAD, which also gave the vibrations, and relaxed with its cell in r²SCAN (our DFT code). The gap with vibrations is from one snapshot, so its difference from the gap at rest is noisy. A gap is at Γ. It passes over one filled level for every 20 anions, and up to as many empty ones that are spread over fewer than ten atoms. The optical permittivity is from r²SCAN in VASP.", "check_against_measurements": {"summary": "Barriers for holes were compared with 18 photoemission values from three groups, mostly of simple oxides on GaN. A change of insulator within one group's values was 0.63 eV off, against 1.03 eV for predicting no change, but among the metal oxides alone it was hardly better than predicting no change. Barriers for electrons failed the same check (1.6 eV off, no better than no change), and oxynitrides, the interface's own dipole and the other properties are unchecked.", "properties": {"barrier for holes": {"bar": "missed, with an error in a change of 0.63 eV, where 0.5 was allowed and predicting no change gives 1.03", "least_change_taken_as_resolved": "0.65 eV"}}, "failed": {"barrier for electrons": "an error in a change of 1.63 eV, against a bar of 0.50 and 1.60 for predicting no change"}}, "known_limit": "Against 12 measured cases on GaN and SiC, ten of this method's conduction edges were within about 0.8 eV, as often high as low. MgO's was about 3 eV too low, and that of an oxide of Al and Ti 1.5 eV too high. So a change in the barrier for electrons between insulators was no better than predicting none.", "caveats": ["By our own rule, a cell is partly crystallised if its cations' strongest Bragg peak is over half a perfect crystal's. Glassy ones have 0.15 to 0.4 of it, and some lie between.", "The hybrid's gaps of these glasses can miss those of real films by about 2 eV either way. Silica's is 9.9 eV against a measured 8.9 (Afanas'ev and Stesmans, 2000), and MgO's barriers on GaN are 2.3 eV for holes and 0.1 for electrons, against a measured 1.2 and 2.8 (Supardan and colleagues, 2019)."], "quench_ps": 14.4, "partly_crystallised": false, "density_g_cm3": 6.615, "optical_permittivity_zz": 4.131, "gap_ev": {"r2scan": 2.871, "hse06": 3.883, "dielectric_dependent_pbe0": 4.548, "dielectric_dependent_pbe0_with_vibrations": 4.31}, "cations": {"Ga": {"anions_around": 4.312, "median_bond_angstrom": 1.921}, "Hf": {"anions_around": 5.857, "median_bond_angstrom": 2.092}}, "largest_force_left_ev_angstrom": 0.052, "structure_from_learned_potential": {"lattice_angstrom": [[11.345, 0.0, 0.0], [0.0, 11.345, 0.0], [0.0, 0.0, 11.345]], "sites_fractional": [["N", 0.8558, 0.7656, 0.6704], ["O", 0.7872, 0.4676, 0.1132], ["O", 0.6125, 0.0681, 0.9186], ["O", 0.4336, 0.1972, 0.8071], ["Ga", 0.8742, 0.8178, 0.8341], ["Ga", 0.6942, 0.3308, 0.8622], ["Ga", 0.0121, 0.213, 0.593], ["Ga", 0.2794, 0.7418, 0.5619], ["O", 0.0625, 0.5415, 0.3005], ["Hf", 0.0548, 0.7161, 0.3472], ["O", 0.026, 0.6076, 0.0678], ["Ga", 0.5462, 0.8166, 0.4253], ["Hf", 0.4224, 0.0275, 0.5339], ["O", 0.6276, 0.7882, 0.5821], ["Ga", 0.4215, 0.5198, 0.5291], ["Hf", 0.6403, 0.7719, 0.9747], ["Ga", 0.2529, 0.1739, 0.7704], ["O", 0.9332, 0.9371, 0.1003], ["O", 0.864, 0.1963, 0.5189], ["Ga", 0.9468, 0.0017, 0.4499], ["O", 0.6606, 0.6917, 0.3818], ["Ga", 0.6439, 0.3946, 0.3858], ["O", 0.3384, 0.0799, 0.977], ["Ga", 0.4002, 0.5932, 0.02], ["O", 0.1564, 0.7605, 0.2076], ["O", 0.5891, 0.359, 0.7433], ["Ga", 0.5664, 0.6357, 0.2502], ["Hf", 0.2035, 0.8291, 0.8485], ["O", 0.561, 0.9825, 0.4249], ["O", 0.245, 0.9774, 0.4864], ["N", 0.1532, 0.7913, 0.6612], ["O", 0.9467, 0.3319, 0.2949], ["O", 0.5762, 0.0871, 0.1765], ["Ga", 0.2516, 0.0168, 0.0952], ["O", 0.2719, 0.6607, 0.9132], ["O", 0.3707, 0.9911, 0.2045], ["N", 0.7887, 0.9391, 0.4416], ["O", 0.3772, 0.2811, 0.1659], ["O", 0.1305, 0.3702, 0.0938], ["Ga", 0.0388, 0.0758, 0.831], ["Ga", 0.2128, 0.0909, 0.3713], ["Ga", 0.6257, 0.4585, 0.0959], ["O", 0.221, 0.7054, 0.417], ["Hf", 0.0336, 0.7904, 0.0745], ["N", 0.5858, 0.3191, 0.0044], ["O", 0.3746, 0.8433, 0.8087], ["O", 0.7182, 0.8824, 0.8537], ["N", 0.563, 0.4593, 0.2544], ["Ga", 0.4949, 0.7945, 0.6938], ["O", 0.029, 0.7822, 0.8905], ["Ga", 0.5097, 0.9064, 0.1696], ["Ga", 0.7527, 0.0467, 0.8203], ["Hf", 0.4668, 0.2846, 0.6381], ["O", 0.4132, 0.8362, 0.5352], ["N", 0.4671, 0.7746, 0.2745], ["O", 0.5538, 0.1654, 0.5533], ["O", 0.054, 0.3878, 0.5378], ["O", 0.3965, 0.5657, 0.3792], ["Ga", 0.1549, 0.9635, 0.6231], ["Ga", 0.0023, 0.7586, 0.5981], ["O", 0.8201, 0.7147, 0.9684], ["Hf", 0.8198, 0.902, 0.2496], ["O", 0.6552, 0.5612, 0.643], ["Ga", 0.3419, 0.5823, 0.7902], ["O", 0.5327, 0.3999, 0.5066], ["O", 0.7762, 0.4797, 0.4405], ["N", 0.3071, 0.5603, 0.1595], ["O", 0.7329, 0.4905, 0.8742], ["Hf", 0.0845, 0.3094, 0.92], ["O", 0.7852, 0.2013, 0.8811], ["N", 0.1913, 0.0094, 0.7838], ["O", 0.1772, 0.8922, 0.0197], ["Ga", 0.9905, 0.0908, 0.1384], ["Ga", 0.3181, 0.6925, 0.28], ["O", 0.2601, 0.3074, 0.8868], ["O", 0.5675, 0.7017, 0.823], ["Ga", 0.2054, 0.3391, 0.484], ["O", 0.3714, 0.1458, 0.3849], ["N", 0.3853, 0.6366, 0.6438], ["O", 0.2464, 0.3699, 0.3281], ["O", 0.0124, 0.0363, 0.594], ["Ga", 0.4369, 0.1427, 0.237], ["Ga", 0.3897, 0.44, 0.2602], ["Hf", 0.7505, 0.6405, 0.5345], ["Ga", 0.1398, 0.5247, 0.1511], ["Ga", 0.5956, 0.5374, 0.7922], ["Ga", 0.211, 0.2726, 0.195], ["O", 0.0457, 0.1471, 0.9884], ["O", 0.6783, 0.8653, 0.152], ["N", 0.1593, 0.1118, 0.2063], ["Hf", 0.4524, 0.0045, 0.8704], ["Ga", 0.7609, 0.887, 0.6027], ["O", 0.4948, 0.9768, 0.6935], ["N", 0.9198, 0.0605, 0.2956], ["Ga", 0.8464, 0.2121, 0.2892], ["N", 0.4421, 0.4899, 0.8816], ["N", 0.0746, 0.2247, 0.7513], ["O", 0.3274, 0.1638, 0.6208], ["O", 0.946, 0.6338, 0.4881], ["O", 0.8307, 0.178, 0.125], ["Ga", 0.4297, 0.3218, 0.9195], ["Hf", 0.7094, 0.1064, 0.4904], ["O", 0.7317, 0.0373, 0.6586], ["O", 0.0243, 0.8525, 0.456], ["O", 0.9193, 0.7602, 0.2371], ["Hf", 0.6723, 0.1661, 0.0506], ["O", 0.3205, 0.395, 0.585], ["O", 0.975, 0.4364, 0.8969], ["Hf", 0.8726, 0.5425, 0.9879], ["Hf", 0.9532, 0.453, 0.4117], ["O", 0.9083, 0.9865, 0.8316], ["O", 0.4981, 0.8796, 0.0053], ["O", 0.6962, 0.2387, 0.3566], ["O", 0.1315, 0.1951, 0.4673], ["N", 0.5646, 0.6222, 0.0719]]}, "structure_after_r2scan": {"lattice_angstrom": [[11.133, -0.12, -0.124], [-0.12, 11.751, -0.13], [-0.124, -0.13, 11.144]], "sites_fractional": [["N", 0.8475, 0.7651, 0.6665], ["O", 0.7968, 0.4787, 0.1058], ["O", 0.6195, 0.0668, 0.9271], ["O", 0.4347, 0.2076, 0.8086], ["Ga", 0.8689, 0.8207, 0.8331], ["Ga", 0.6994, 0.3354, 0.8524], ["Ga", 0.0151, 0.1941, 0.5989], ["Ga", 0.2744, 0.7365, 0.5616], ["O", 0.0512, 0.5439, 0.2913], ["Hf", 0.0476, 0.7127, 0.3413], ["O", 0.0348, 0.6112, 0.0564], ["Ga", 0.5356, 0.8194, 0.4289], ["Hf", 0.4197, 0.0296, 0.5357], ["O", 0.6171, 0.7868, 0.5833], ["Ga", 0.445, 0.5216, 0.5363], ["Hf", 0.6396, 0.7699, 0.9753], ["Ga", 0.259, 0.1705, 0.7756], ["O", 0.9378, 0.9369, 0.1009], ["O", 0.8655, 0.1872, 0.5262], ["Ga", 0.9477, 0.9912, 0.4492], ["O", 0.6668, 0.6927, 0.3816], ["Ga", 0.6461, 0.3858, 0.3838], ["O", 0.343, 0.0809, 0.9783], ["Ga", 0.3997, 0.5897, 0.0196], ["O", 0.1578, 0.7582, 0.2074], ["O", 0.5913, 0.3656, 0.7322], ["Ga", 0.5638, 0.6308, 0.2566], ["Hf", 0.2098, 0.8265, 0.849], ["O", 0.5563, 0.9787, 0.426], ["O", 0.2389, 0.9849, 0.4822], ["N", 0.1512, 0.7928, 0.66], ["O", 0.9535, 0.3282, 0.3123], ["O", 0.5885, 0.1219, 0.1795], ["Ga", 0.254, 0.0218, 0.0972], ["O", 0.274, 0.6628, 0.9086], ["O", 0.3831, 0.9962, 0.2031], ["N", 0.7857, 0.9337, 0.4381], ["O", 0.3787, 0.2837, 0.1686], ["O", 0.1224, 0.3668, 0.1005], ["Ga", 0.0452, 0.0675, 0.8351], ["Ga", 0.2101, 0.1058, 0.3795], ["Ga", 0.6312, 0.4644, 0.094], ["O", 0.2154, 0.6914, 0.4158], ["Hf", 0.0338, 0.7906, 0.0714], ["N", 0.5948, 0.3296, 0.997], ["O", 0.3823, 0.8419, 0.8006], ["O", 0.7107, 0.8808, 0.8544], ["N", 0.5703, 0.4597, 0.2527], ["Ga", 0.4881, 0.7685, 0.6951], ["O", 0.0296, 0.7852, 0.8844], ["Ga", 0.4985, 0.8908, 0.1698], ["Ga", 0.7511, 0.0458, 0.8212], ["Hf", 0.4639, 0.2821, 0.6311], ["O", 0.4032, 0.8396, 0.5397], ["N", 0.4629, 0.7689, 0.2757], ["O", 0.5573, 0.1639, 0.553], ["O", 0.0666, 0.4205, 0.542], ["O", 0.4133, 0.5708, 0.3831], ["Ga", 0.1599, 0.957, 0.6244], ["Ga", 0.9968, 0.7583, 0.5956], ["O", 0.8232, 0.7178, 0.9688], ["Hf", 0.8205, 0.9012, 0.2465], ["O", 0.6087, 0.5632, 0.6186], ["Ga", 0.3301, 0.5711, 0.7849], ["O", 0.5198, 0.3824, 0.4873], ["O", 0.7734, 0.4781, 0.452], ["N", 0.3065, 0.5547, 0.1607], ["O", 0.7385, 0.4947, 0.8552], ["Hf", 0.0791, 0.3032, 0.9239], ["O", 0.785, 0.2059, 0.8701], ["N", 0.1988, 0.0051, 0.7871], ["O", 0.1827, 0.8924, 0.0226], ["Ga", 0.9924, 0.0896, 0.1408], ["Ga", 0.3139, 0.6842, 0.2802], ["O", 0.2573, 0.305, 0.9008], ["O", 0.5718, 0.6902, 0.8231], ["Ga", 0.2056, 0.3536, 0.4939], ["O", 0.3736, 0.1502, 0.3864], ["N", 0.3777, 0.6363, 0.6443], ["O", 0.2506, 0.3738, 0.3347], ["O", 0.0166, 0.0286, 0.5948], ["Ga", 0.4428, 0.1491, 0.2382], ["Ga", 0.3944, 0.4402, 0.2656], ["Hf", 0.7412, 0.6371, 0.532], ["Ga", 0.1359, 0.5204, 0.1468], ["Ga", 0.5883, 0.5306, 0.7862], ["Ga", 0.212, 0.2755, 0.199], ["O", 0.0482, 0.1425, 0.99], ["O", 0.6704, 0.8691, 0.1548], ["N", 0.163, 0.1169, 0.2093], ["Hf", 0.4559, 0.0026, 0.8728], ["Ga", 0.7549, 0.884, 0.598], ["O", 0.4829, 0.0021, 0.6983], ["N", 0.9209, 0.0592, 0.2989], ["Ga", 0.8553, 0.2082, 0.3006], ["N", 0.4357, 0.4878, 0.8789], ["N", 0.0796, 0.2122, 0.7554], ["O", 0.3224, 0.1672, 0.6178], ["O", 0.9387, 0.6375, 0.4843], ["O", 0.8432, 0.184, 0.1278], ["Ga", 0.429, 0.3269, 0.9225], ["Hf", 0.7073, 0.1018, 0.4888], ["O", 0.7293, 0.0292, 0.6569], ["O", 0.0211, 0.8467, 0.4521], ["O", 0.9153, 0.761, 0.2265], ["Hf", 0.6808, 0.1815, 0.0493], ["O", 0.3283, 0.4046, 0.5995], ["O", 0.9758, 0.4303, 0.8957], ["Hf", 0.8774, 0.5465, 0.976], ["Hf", 0.9553, 0.4598, 0.415], ["O", 0.9064, 0.9845, 0.8338], ["O", 0.4943, 0.8727, 0.0024], ["O", 0.7031, 0.2378, 0.3635], ["O", 0.129, 0.2105, 0.4742], ["N", 0.5663, 0.6226, 0.0752]]}, "run_times": ["r²SCAN and HSE06 on the channel's crystal in our DFT code (4 atoms): 11 s on 16 vCPUs (Intel Xeon).", "melt, quench and vibrations of the glass with PET-MAD, 6 runs (115 atoms): 919 to 2,031 s each on 4 vCPUs (AMD EPYC, Intel Xeon).", "r²SCAN relaxation of the glass in our DFT code, 6 runs (115 atoms): 330 to 796 s each on 16 vCPUs (Intel Xeon).", "levels of the glass in our DFT code, once with HSE06 and twice with dielectric-dependent PBE0, 6 runs (115 atoms): 589 to 948 s each on 16 vCPUs (Intel Xeon).", "melt and quench of the insulator on the channel with PET-MAD, 10 runs (301 atoms): 1,231 to 2,508 s each on 16 vCPUs (AMD EPYC).", "r²SCAN relaxation of the stack in our DFT code, 10 runs (391 atoms): 452 to 1,225 s each on 16 vCPUs (AMD EPYC, Intel Xeon)."]}